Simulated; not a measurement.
{"formula": "ZrAsH", "space_group": "P-6m2", "property": "orbital make-up of the electronic states", "method": {"name": "r²SCAN, with Löwdin's projections of the states", "program": "our DFT code", "known_error": "In our tests on 61 crystals, our DFT code and VASP agreed within 0.05 eV on a centre and 1 point on a share nine times in ten, but another choice of orbitals often changes a share by 10 to 60% of itself, and typically moves a centre by 0.1 eV, or by 0.3 for an early metal's d and 0.7 for a metal's p."}, "notes": ["Our DFT code projects the states on free atoms' orbitals, made orthogonal by Löwdin's method, and our own script averages over energy, so counts and shares are approximate.", "A shell's centre is the mean energy of the middle 80% of its filled states, over all its element's atoms, and its marks are the means around their 10% and 90% points. Its count includes its share of the bonds, so a formally empty shell has one too.", "Energies are from the Fermi level, and states are counted down to −12 eV, or −17 for Zr 4d, As 4s and As 4p. A shell may have gaps between its marks, so its centre is a mean and needn't be a level. Weight in a distant band can pull a mark far out, and the centre too.", "Densities of states are of both spins, and are converged to about 5%, except beside narrow peaks and in dips. Those at the Fermi level are averaged over about 0.1 eV, so beside a steep edge they take in its tail.", "The rest of the states lies in shells that aren't named, such as most elements' outer s, or in no orbital, as between the atoms. Most metals' empty p shells aren't projected on, so their neighbours' counts and shares take in part of that weight."], "caution": "The crystal's structure or ground state is in some doubt; see the notes after the results.", "values": {"filled_shells": {"Zr 4d": {"electrons_per_atom": 3.0, "centre_eV": -3.52, "lower_mark_eV": null, "upper_mark_eV": -1.5}, "As 4s": {"electrons_per_atom": 1.5, "centre_eV": -11.22, "lower_mark_eV": -12.0, "upper_mark_eV": -9.3}, "As 4p": {"electrons_per_atom": 3.7, "centre_eV": -3.04, "lower_mark_eV": -5.7, "upper_mark_eV": -1.4}, "H 1s": {"electrons_per_atom": 1.1, "centre_eV": -5.5, "lower_mark_eV": -6.8, "upper_mark_eV": -3.0}}, "states_at_the_fermi_level_per_eV_per_atom": 0.003, "mean_states_per_eV_per_atom_in_ranges_from_the_fermi_level": {"−1.5 to 0 eV": 0.18, "−0.3 to 0 eV": 0.001, "0 to 0.3 eV": 0.031, "0 to 1.5 eV": 0.2}, "shares_at_the_fermi_level_percent": {"Zr 4d": 94, "As 4p": 3, "H 1s": 2, "the rest": 2}, "states_at_the_fermi_level_per_eV_per_atom_of_its_element": {"Zr 4d": 0.007, "As 4s": 0.0, "As 4p": 0.0, "H 1s": 0.0}}, "structure": {"cell": {"a": 3.635, "c": 3.648}, "sites": [["Zr", "1a", 0, 0, 0], ["As", "1d", "1/3", "2/3", 0.5], ["H", "1e", "2/3", "1/3", 0]], "relaxed_in": "r²SCAN", "starting_structure": "a calculated one from the Alexandria database"}, "ground_state": {"method": "r²SCAN", "program": "our DFT code", "energy_above_hull_meV_per_atom": 0, "magnetic_order": "none"}, "notes_on_the_results": {"notes": ["Part of Zr 4d lies far down, among the s bands, which pull its lower mark down to −8.2 eV, so that isn't given as a value.", "Within 1.5 eV of the Fermi level the density of states, per eV and atom and averaged over about 0.1 eV, is highest (0.60) at −1.35 eV. Unaveraged, it is under 0.002, as in a gap or a very light band, from about −0.28 to +0.02 eV.", "The remaining notes are on the crystal's structure and ground state.", "The ground state's bands, in r²SCAN, touch or overlap only slightly, and that functional can close a real gap."]}, "run_times": {"this_property": ["Our DFT code, r²SCAN single point with density of states (3 atoms, 1,210 k-points, 7,938-point k-mesh for the density of states): 10 s on 4 vCPUs (AMD EPYC)."]}}